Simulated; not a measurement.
{"formula": "AgZn2InTe4", "space_group": "I-42m", "property": "Bader charges", "method": {"name": "r²SCAN+rVV10, with Bader's analysis of the density", "program": "our DFT code", "known_error": "In our tests on over 100 crystals, our DFT code's and VASP's mean charges of an element differed by 0.01 e in the median, and by about 0.3 e at most, in perchlorates, where our DFT code's match a calculation with all the electrons."}, "notes": ["A Bader charge is not an oxidation state: in a salt it's usually smaller, and in an alloy it also counts how the atoms share the space.", "Our own script averages the atoms' charges, and gives any maximum of the density on a bond between two like atoms of a non-metal or metalloid to those atoms.", "The values leave out spin–orbit coupling.", "The remaining notes are on the crystal's structure and ground state.", "r²SCAN+rVV10 puts Cu's and Ag's filled d levels too high, so such a compound's gap is typically 0.6 to 1.1 eV too narrow, and can close.", "With spin–orbit coupling a gap in r²SCAN+rVV10 is usually too narrow, so it needn't be nearer the real one than the gap without."], "values": {"mean_charges_e": {"Ag": 0.12, "Zn": 0.6, "In": 0.83, "Te": -0.54}, "mean_basin_volumes_Å3": {"Ag": 25.0, "Zn": 17.2, "In": 24.2, "Te": 40.4}}, "structure": {"cell": {"a": 6.259, "c": 12.528}, "sites": [["Ag", "2a", 0, 0, 0], ["Zn", "4d", 0, 0.5, 0.25], ["In", "2b", 0, 0, 0.5], ["Te", "8i", 0.2472, 0.2472, 0.1335]], "relaxed_in": "r²SCAN+rVV10", "starting_structure": "a calculated one from the Materials Project"}, "ground_state": {"method": "r²SCAN+rVV10", "program": "our DFT code", "energy_above_hull_meV_per_atom": 10, "magnetic_order": "none"}, "run_times": {"this_property": ["Our DFT code, r²SCAN+rVV10 single point with Bader charges (8 atoms, 147 k-points): 38 s on 4 vCPUs (Intel Xeon)."]}}